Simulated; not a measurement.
{"material": "amorphous SiO₂/largely crystalline HfO₂ with an oxide layer of 50% Ac and 50% Sn", "family": "dipole layers between amorphous silica and largely crystalline hafnia", "design": {"dopant": "Ac", "codopant": "Sn", "share": 50}, "added_cations_1e14_per_cm2": {"Ac": 3.63, "Sn": 3.63}, "method": "Learned potentials made this structure. NEP89 quenched the two films, and PET-MAD relaxed them, and then, with every mass set to 25 u, melted the middle of the stack at 5000 K, held it at 3200 K for 4.5 ps, cooled it to 1400 K in 9 ps and then to 100 K, and relaxed it. r²SCAN at 500 eV (PAW, Γ point, dipole correction) then relaxed it for up to 12 steps, towards 0.12 eV/Å. Atoms tagged 0 stayed where the potentials put them, and those tagged 2 moved as one body. The undoped stacks' and crystalline oxides' values were calculated beforehand in the DFT code, with the same PAW files. A threshold shift is the vacuum step of a blank, which is the same stack with a layer of HfO₂, less this stack's.", "check_against_measurements": "This method missed its check: for six elements, differences between mean shifts were 0.32 V off, where 0.25 was allowed and predicting no change gives 0.44. That supports a large change's direction, and not its size. The other quantities are unchecked. No measured shift was compared for Ac. No measured shift was compared for Sn.", "limits": "There is no silicon channel, gate metal or fixed charge, and the layer was put at the interface by hand. The potentials have no explicit long-range electrostatics. PET-MAD's energies favour large dipoles more than r²SCAN's do, so it probably exaggerates differences between layers. The slab's free faces can set its gap. The melt's height is fixed by an assumed volume for each oxide, which the added thickness mostly repeats.", "note": "This is one small glass. Its step scatters from glass to glass by 0.6 to 1.2 V, depending on the layer, so only the mean of many is a prediction. A state's shares are as the DFT code divides it among the atoms, and another division would give other shares.", "zero_of_the_shifts": "The blank only adds HfO₂ to HfO₂, which should shift nothing, yet its vacuum step lies 0.26 ± 0.05 V from that of the stack with no layer, for an unknown cause. So the zero of these shifts is unsure by about that much, and those from the blank were mostly more negative than the measured ones.", "threshold_shift_of_all_cells_V": {"mean": -0.503, "standard_error": 0.077, "cells": 111, "mean_from_the_stack_with_no_layer": -0.244}, "r2SCAN": {"vacuum_step_hafnia_less_silica_eV": -0.926, "slab_gap_eV": 2.853, "highest_filled_state_shares": {"O": 0.94, "Si": 0.0, "Hf": 0.01, "Ac": 0.04, "Sn": 0.01}, "lowest_empty_state_shares": {"O": 0.59, "Si": 0.04, "Hf": 0.02, "Ac": 0.02, "Sn": 0.34}, "threshold_shift_V": -0.457, "largest_force_left_eV_per_angstrom": 0.105, "dopants": {"Ac": {"effective_coordination_number": 5.6, "oxygen_bond_angstrom": 2.531, "share_of_its_oxygens_on_Si": 0.29, "share_of_its_oxygens_on_Hf": 0.62}, "Sn": {"effective_coordination_number": 4.67, "oxygen_bond_angstrom": 2.007, "share_of_its_oxygens_on_Si": 0.33, "share_of_its_oxygens_on_Hf": 0.56}}, "Si_O_Si_bridges": 43, "oxygens_on_one_Si": 10, "O_O_bonds": 0}, "structure_from_the_learned_potentials": {"cell_angstrom": [10.5, 10.5, 30.0], "elements": "O O O O O O O O Si O Si O O O Si O Si O O Si O Si O O Si Si Si O O O Si O O O Si O Si O O O Si O O O O O O O O Si Si Si Si O Si O O O O Si O O Si O Si O Si O O O Si Si Hf O O Hf Hf O O O O Hf O O O O O Hf O Hf O O O O Hf O O Hf O Hf O Hf O O O O O O Hf O O O O Hf Hf Hf O Hf O O Hf O O O Hf O Hf O O O Hf Hf O O Hf O Hf O O O Hf O Hf O O Ac O O O O Sn O O Ac O Ac Ac O O O O Sn Sn Sn O O", "tags": "0010101011011011001010000001111001010101011010001010001011110011101010112121222212122121111211212112121222112222121121221121221221221121111212111111111111111111111111", "positions_angstrom": [[5.346, 7.885, 5.738], [6.791, 5.822, 6.139], [7.226, 1.273, 10.805], [0.037, 2.566, 6.954], [6.201, 7.594, 10.21], [3.437, 4.273, 8.373], [4.682, 3.555, 17.182], [1.665, 0.792, 5.986], [2.749, 9.423, 10.865], [9.692, 1.102, 9.701], [1.586, 2.216, 6.748], [7.182, 5.077, 9.983], [5.627, 0.81, 13.012], [2.336, 8.826, 7.484], [8.154, 0.51, 9.694], [1.532, 3.618, 9.703], [7.77, 0.373, 6.586], [4.191, 5.452, 6.114], [5.124, 6.658, 14.57], [1.474, 7.513, 7.961], [8.031, 1.912, 13.301], [8.383, 5.905, 6.408], [7.542, 0.557, 8.182], [5.347, 9.317, 7.934], [9.937, 8.491, 6.198], [5.214, 8.133, 9.049], [2.143, 9.734, 6.123], [0.449, 2.456, 11.576], [7.088, 6.268, 12.331], [3.865, 8.759, 9.883], [0.293, 0.934, 10.883], [5.153, 6.782, 8.134], [8.458, 3.424, 8.273], [3.664, 4.154, 13.013], [2.932, 2.97, 9.188], [3.398, 10.295, 12.072], [5.375, 6.476, 6.536], [9.992, 7.677, 11.292], [8.534, 5.994, 8.033], [1.088, 5.47, 11.563], [9.028, 3.075, 6.775], [5.367, 8.684, 12.666], [9.672, 4.576, 10.244], [8.937, 9.77, 6.287], [1.632, 0.08, 10.36], [9.098, 7.178, 5.661], [3.725, 9.862, 5.682], [1.899, 6.135, 7.181], [8.22, 8.836, 12.934], [8.52, 4.809, 9.143], [9.104, 9.017, 11.628], [2.922, 4.879, 6.942], [5.168, 9.394, 6.306], [10.449, 7.977, 7.652], [4.634, 10.01, 13.099], [0.84, 8.941, 5.419], [8.344, 9.486, 10.262], [0.033, 2.148, 14.991], [10.158, 10.334, 11.98], [0.924, 3.461, 15.358], [6.382, 10.398, 5.873], [2.355, 1.893, 8.134], [0.965, 7.038, 11.038], [3.886, 2.861, 10.519], [6.781, 1.765, 12.305], [8.192, 1.866, 6.078], [4.576, 3.882, 11.659], [2.261, 3.598, 6.15], [1.465, 7.092, 9.504], [8.988, 4.465, 5.923], [0.549, 4.018, 10.871], [6.359, 6.107, 10.908], [4.069, 2.346, 24.156], [10.142, 8.039, 15.001], [2.78, 4.099, 24.526], [8.838, 8.528, 16.451], [1.404, 4.098, 23.056], [0.282, 9.348, 22.76], [8.061, 5.841, 22.565], [8.056, 9.343, 22.565], [0.924, 4.743, 14.36], [4.066, 9.346, 24.157], [3.936, 9.999, 14.564], [5.535, 5.847, 22.758], [5.22, 7.596, 24.577], [9.606, 6.093, 19.657], [2.808, 9.346, 22.573], [2.759, 4.267, 17.592], [2.107, 2.562, 18.601], [0.77, 6.423, 15.642], [7.257, 5.246, 18.546], [8.026, 7.595, 24.518], [4.01, 0.234, 20.194], [7.182, 8.143, 15.54], [1.403, 7.599, 23.058], [1.383, 7.506, 20.869], [2.775, 0.596, 24.528], [2.732, 9.283, 20.508], [1.696, 5.729, 18.792], [4.072, 5.846, 24.154], [9.264, 0.576, 19.977], [6.655, 4.097, 23.051], [4.711, 2.56, 19.897], [10.466, 7.599, 24.581], [5.222, 4.096, 24.579], [2.778, 7.599, 24.529], [0.555, 4.296, 16.795], [4.483, 0.353, 17.416], [9.314, 9.346, 24.149], [2.811, 5.85, 22.573], [0.284, 2.348, 22.76], [5.53, 9.348, 22.761], [8.485, 3.486, 16.341], [9.316, 2.347, 24.15], [5.554, 0.722, 19.037], [9.156, 4.594, 17.762], [5.218, 0.597, 24.581], [2.824, 2.251, 20.47], [8.024, 0.599, 24.514], [10.464, 0.597, 24.578], [0.472, 7.449, 18.852], [2.407, 2.976, 15.8], [8.027, 4.099, 24.527], [4.127, 5.088, 19.124], [6.647, 0.598, 23.049], [8.058, 2.355, 22.566], [7.992, 9.465, 20.167], [0.287, 5.849, 22.765], [10.469, 4.095, 24.58], [9.305, 8.725, 18.562], [1.401, 0.598, 23.056], [9.316, 5.845, 24.152], [6.708, 9.611, 18.737], [6.974, 2.255, 18.773], [6.65, 7.598, 23.048], [7.13, 7.644, 20.841], [2.853, 5.962, 20.415], [3.813, 7.727, 19.922], [6.955, 4.077, 20.881], [2.81, 2.344, 22.574], [7.884, 5.878, 20.444], [5.532, 2.348, 22.76], [8.218, 2.232, 20.385], [1.524, 9.295, 18.942], [1.966, 8.199, 11.662], [0.475, 0.778, 18.093], [9.587, 6.532, 17.006], [1.429, 7.644, 17.077], [9.376, 10.485, 16.072], [1.861, 10.301, 16.341], [6.69, 7.649, 13.681], [2.098, 7.362, 14.297], [9.466, 3.305, 19.27], [4.601, 1.81, 15.498], [1.588, 0.675, 20.933], [3.6, 8.726, 16.835], [1.055, 9.857, 14.289], [5.95, 3.16, 12.125], [4.895, 5.37, 11.071], [6.732, 1.242, 15.84], [6.843, 0.592, 20.9], [5.752, 3.922, 18.85], [8.494, 1.769, 15.276], [3.416, 5.828, 14.141], [2.861, 5.659, 16.083], [2.034, 4.074, 20.984]]}, "structure_after_r2SCAN": {"cell_angstrom": [10.5, 10.5, 30.0], "elements": "O O O O O O O O Si O Si O O O Si O Si O O Si O Si O O Si Si Si O O O Si O O O Si O Si O O O Si O O O O O O O O Si Si Si Si O Si O O O O Si O O Si O Si O Si O O O Si Si Hf O O Hf Hf O O O O Hf O O O O O Hf O Hf O O O O Hf O O Hf O Hf O Hf O O O O O O Hf O O O O Hf Hf Hf O Hf O O Hf O O O Hf O Hf O O O Hf Hf O O Hf O Hf O O O Hf O Hf O O Ac O O O O Sn O O Ac O Ac Ac O O O O Sn Sn Sn O O", "tags": "0010101011011011001010000001111001010101011010001010001011110011101010112121222212122121111211212112121222112222121121221121221221221121111212111111111111111111111111", "positions_angstrom": [[5.346, 7.885, 5.738], [6.791, 5.822, 6.139], [7.263, 1.223, 10.776], [0.037, 2.566, 6.954], [6.229, 7.561, 10.165], [3.437, 4.273, 8.373], [4.978, 3.212, 16.938], [1.665, 0.792, 5.986], [2.754, 9.424, 10.799], [9.715, 1.078, 9.656], [1.586, 2.216, 6.748], [7.169, 5.038, 9.951], [5.694, 0.731, 12.96], [2.336, 8.826, 7.484], [8.185, 0.479, 9.674], [1.565, 3.631, 9.739], [7.77, 0.373, 6.586], [4.191, 5.452, 6.114], [5.103, 6.688, 14.458], [1.474, 7.513, 7.961], [8.108, 1.819, 13.274], [8.383, 5.905, 6.408], [7.542, 0.557, 8.182], [5.347, 9.317, 7.934], [9.937, 8.491, 6.198], [5.214, 8.133, 9.049], [2.143, 9.734, 6.123], [0.427, 2.449, 11.542], [7.132, 6.204, 12.285], [3.84, 8.695, 9.829], [0.3, 0.929, 10.856], [5.153, 6.782, 8.134], [8.458, 3.424, 8.273], [3.686, 3.984, 12.875], [2.932, 2.97, 9.188], [3.535, 10.294, 11.903], [5.375, 6.476, 6.536], [10.016, 7.659, 11.266], [8.534, 5.994, 8.033], [1.101, 5.47, 11.563], [9.028, 3.075, 6.775], [5.554, 8.62, 12.438], [9.692, 4.591, 10.226], [8.937, 9.77, 6.287], [1.642, 0.084, 10.317], [9.098, 7.178, 5.661], [3.725, 9.862, 5.682], [1.899, 6.135, 7.181], [8.286, 8.817, 12.91], [8.52, 4.809, 9.143], [9.134, 9.004, 11.583], [2.922, 4.879, 6.942], [5.168, 9.394, 6.306], [10.449, 7.977, 7.652], [4.748, 9.888, 12.91], [0.84, 8.941, 5.419], [8.375, 9.444, 10.21], [0.202, 1.73, 14.887], [10.174, 10.314, 11.923], [1.081, 3.068, 15.22], [6.382, 10.398, 5.873], [2.355, 1.893, 8.134], [0.991, 7.033, 11.037], [3.965, 2.782, 10.432], [6.855, 1.703, 12.288], [8.192, 1.866, 6.078], [4.659, 3.782, 11.571], [2.261, 3.598, 6.15], [1.483, 7.089, 9.499], [8.988, 4.465, 5.923], [0.551, 4.019, 10.887], [6.368, 6.08, 10.879], [4.535, 1.817, 23.994], [10.169, 7.689, 14.879], [3.246, 3.57, 24.364], [8.972, 8.153, 16.433], [1.87, 3.569, 22.894], [0.747, 8.82, 22.598], [8.527, 5.312, 22.404], [8.522, 8.814, 22.403], [0.926, 4.334, 14.224], [4.532, 8.817, 23.995], [4.049, 9.666, 14.339], [6.0, 5.318, 22.596], [5.686, 7.067, 24.415], [9.949, 5.627, 19.426], [3.274, 8.818, 22.412], [3.033, 3.856, 17.404], [2.522, 2.109, 18.431], [0.773, 6.048, 15.43], [7.532, 4.776, 18.431], [8.492, 7.066, 24.356], [4.556, -0.292, 20.164], [7.292, 7.894, 15.488], [1.869, 7.07, 22.896], [1.816, 7.02, 20.721], [3.241, 0.068, 24.366], [3.281, 8.757, 20.348], [2.112, 5.306, 18.632], [4.537, 5.317, 23.992], [9.688, 0.108, 19.921], [7.121, 3.569, 22.889], [5.12, 2.012, 19.654], [10.932, 7.07, 24.419], [5.688, 3.568, 24.417], [3.244, 7.07, 24.368], [0.784, 3.883, 16.684], [4.792, -0.288, 17.362], [9.78, 8.817, 23.987], [3.277, 5.321, 22.411], [0.75, 1.82, 22.598], [5.996, 8.82, 22.599], [8.655, 3.078, 16.221], [9.782, 1.818, 23.988], [5.992, 0.142, 18.856], [9.416, 4.166, 17.599], [5.683, 0.069, 24.419], [3.248, 1.742, 20.286], [8.49, 0.07, 24.352], [10.93, 0.068, 24.416], [0.902, 6.996, 18.765], [2.592, 2.62, 15.597], [8.493, 3.571, 24.365], [4.474, 4.539, 18.982], [7.113, 0.069, 22.887], [8.524, 1.826, 22.404], [8.461, 8.972, 20.036], [0.753, 5.32, 22.603], [10.935, 3.567, 24.418], [9.794, 8.296, 18.492], [1.867, 0.069, 22.894], [9.782, 5.316, 23.99], [7.283, 9.118, 18.496], [7.343, 1.736, 18.57], [7.116, 7.069, 22.886], [7.58, 7.143, 20.696], [3.28, 5.442, 20.284], [4.358, 7.134, 20.038], [7.371, 3.546, 20.753], [3.275, 1.815, 22.412], [8.264, 5.362, 20.29], [5.998, 1.82, 22.598], [8.578, 1.753, 20.215], [2.151, 8.718, 18.721], [1.975, 8.226, 11.647], [0.859, 0.248, 18.015], [9.591, 6.061, 16.731], [1.508, 7.166, 16.887], [9.595, 10.081, 16.032], [2.116, 9.887, 16.162], [6.768, 7.601, 13.62], [2.135, 7.018, 14.133], [9.777, 2.862, 19.116], [4.725, 1.282, 15.5], [2.061, 0.136, 20.733], [3.783, 8.168, 16.487], [1.088, 9.543, 14.189], [6.038, 3.103, 12.066], [4.919, 5.315, 11.054], [6.942, 0.704, 15.717], [7.262, 0.058, 20.726], [6.09, 3.396, 18.593], [8.657, 1.365, 15.207], [3.543, 5.603, 14.006], [3.052, 5.294, 15.909], [2.445, 3.545, 20.835]]}, "run_times": ["melt and quench of 2 cells with the learned potential PET-MAD, 64 runs (166 atoms): 2,729 to 7,114 s each on 4 vCPUs (AMD EPYC, Intel Xeon).", "r²SCAN relaxation, 127 runs (166 atoms): 375 to 3,554 s each on 16 vCPUs (AMD EPYC, Intel Xeon).", "HSE06 single point, 3 runs (166 atoms): 745 to 1,917 s each on 16 vCPUs (AMD EPYC, Intel Xeon)."]}